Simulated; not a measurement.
{"formula": "PtBi2Te", "space_group": "Pnma", "property": "electric field gradients and quadrupole couplings", "method": {"name": "r²SCAN+rVV10", "program": "dft", "known_error": "These runs use's own PAW data, which differ from the ground state's."}, "notes": ["Spin–orbit coupling is left out, which can move the gradients at and beside Pt, Bi and Te. In our tests it moved some heavy elements' by next to nothing, and Bi's in Bi₂Se₃ by over half.", "We haven't compared a gradient at Pt with measurement, so the known error doesn't cover it."], "caution": "Some of these results are doubtful; see the notes after them.", "structure": {"cell": {"a": 6.691, "b": 7.686, "c": 8.294}, "sites": [["Pt", "4c", 0.1803, 0.25, 0.0739], ["Bi", "8d", 0.1408, 0.5292, 0.8319], ["Te", "4c", 0.048, 0.25, 0.5583]], "relaxed_in": "r²SCAN+rVV10", "starting_structure": "a calculated one from the Alexandria database"}, "values": {"sites": {"Pt": {"Vzz_1e21_V_per_m2": -8.9, "asymmetry": 0.58}, "Bi": {"Vzz_1e21_V_per_m2": 50.1, "asymmetry": 0.18, "Vzz_axis": "at 85° to its shortest bond (to Pt)", "isotope": "209Bi", "quadrupole_coupling_size_MHz": 512, "highest_NQR_line_MHz": 85.0}, "Te": {"Vzz_1e21_V_per_m2": -7.7, "asymmetry": 1.0}}}, "ground_state": {"method": "r²SCAN+rVV10", "program": "dft", "energy_above_hull_meV_per_atom": 130, "magnetic_order": "none"}, "notes_on_the_results": {"notes": ["The gradients are for atoms at rest. Vzz is the tensor's principal value of largest size. A coupling is the size of eQVzz/h, for the isotope's tabulated quadrupole moment Q (Stone, IAEA, INDC(NDS)-0833, 2021, and for Bi arXiv:2503.19488).", "By Löwdin's projections in the DFT code, Bi's p orbital along the axis of Vzz holds 0.84 electrons, and the two across it 1.05 each on average. These counts move charge from anions to cations, so they compare only between sites with like neighbours, and to about 0.03 electron. In our tests such counts followed large changes of a gradient, but not always those of about 10%.", "The gradient at Pt is what is left of large parts that cancel.", "At Pt and Te, a coarser mesh of k-points may change the gradient by up to a quarter, or by 0.04 × 10²¹ V/m² where it is small.", "Where the asymmetry is near 1, Vzz's sign and axis say little."]}, "run_times": {"this_property": ["r²SCAN+rVV10 single point with electric field gradients (16 atoms, 420 k-points): 3.8 min on 4 vCPUs (Intel Xeon).", "r²SCAN+rVV10 single point with electric field gradients on a coarser k-mesh as a check (16 atoms, 240 k-points): 1.8 min on 4 vCPUs (Intel Xeon).", "r²SCAN+rVV10 single point (16 atoms, 240 k-points): 53 s on 16 vCPUs (Intel Xeon).", "Together these used 37 vCPU-minutes."]}}